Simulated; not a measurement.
{"material": "P6₃/mmc Zr₃Al₃C₅(0001) on Fm-3m HfC(100)", "family": "joints between two conductors", "design": {"substrate": "HfC", "film": "Zr3Al3C5", "fit": 1}, "method": "One abrupt interface between two stoichiometric slabs in vacuum, at 0 K, with the film strained to the substrate. Indices are on the axes of each space group's standard setting. Each crystal was relaxed beforehand in r²SCAN+rVV10 in VASP. The learned potential PET-MAD ranked its faces and endings, and with D3 chose the arrangement, and but for magnetic metals and some other magnets set the film's thinning and inner displacements and each slab's far face, which DFT holds as they are. r²SCAN+rVV10 in our DFT code (PAW, 480 eV, dipole correction) relaxed up to 6 Å on each side of the interface, and the same atoms of each slab alone, for up to three pairs of endings. The values are those of the pair with the highest work of separation less the cost of its two cuts, which is the potential's less what the bare slabs gain in DFT.", "check_against_measurements": {"summary": "The works were compared with published values for 30 pairs. The 6 pairs of solid elements, whose values rest on estimated surface energies, were 0.27 J/m² off (root mean square), but the 24 of a metal on a carbide, nitride or boride, mostly measured as liquid drops and then raised by 28% (the median by which the solid metals' calculated surface energies exceed their liquids' measured surface tensions), were 1.3 J/m² too high on average, and their differences hardly beat predicting none (1.15 against 1.26 J/m²). The work functions of 41 faces, nearly all of elements, were 0.31 eV off, and 0.11 eV too low on average. Works between other compounds, and the distance, are unchecked. About a fifth of the library was added after this comparison: most of its magnets, ordered alloys and semimetals, every crystal of over 24 atoms, and those with Pr, Nd or a noble gas.", "properties": {"work of separation": {"bar": "missed, with an error in a change of 1.18 J/m², against a bar of 0.45 and 1.44 for predicting no change", "least_change_taken_as_resolved": "1.45 J/m²"}, "contact potential": {"bar": "missed, with an error in a change of 0.41 eV, against a bar of 0.30 and 0.82 for predicting no change", "least_change_taken_as_resolved": "0.45 eV"}}}, "warnings": ["Nothing tests how far the two crystals would react in time, or whether this interface could be grown. Other faces, endings or oxygen contents can give very different values."], "caution": "Some of these results are doubtful; see the notes after them.", "substrate": {"formula": "HfC", "space_group": "Fm-3m", "lattice_lengths_A": [4.632, 4.632, 4.632], "face": "(100)", "cells_in_the_ending": 1, "outer_planes_before_relaxing": "HfC, HfC at 2.3 Å", "on_the_relaxed_bare_face": "each element's outermost atom lies at a depth of 0.0 Å for C and 0.1 Å for Hf", "bare_work_function_eV": 4.25}, "film": {"formula": "Zr3Al3C5", "space_group": "P6_3/mmc", "lattice_lengths_A": [3.344, 3.344, 27.586], "face": "(0001)", "cells_in_the_ending": 1, "outer_planes_before_relaxing": "Al, C at 0.7 Å, Zr at 2.3 Å", "on_the_relaxed_bare_face": "each element's outermost atom lies at a depth of 0.0 Å for Al, 0.5 Å for C and 2.2 Å for Zr", "note": "The lattice lengths are the unstrained crystal's, and the bare levels the strained film's.", "bare_work_function_eV": 2.78}, "fit": "12 cells of Zr₃Al₃C₅(0001) on 11 of HfC(100), with [11-20] along [01-2], in 118.0 Å² and 242 atoms; the film is strained by +3.7% and −2.1% in the plane and −0.3% along its normal", "values": {"work_of_separation_J_per_m2": 2.17, "shortest_distance_across_A": 1.94, "contact_potential_eV": -1.47}, "standard_errors": {}, "definitions": {"work_of_separation_J_per_m2": "The energy to part the interface into two relaxed slabs, with the film still strained.", "shortest_distance_across_A": "The shortest distance between an atom of the substrate and one of the film.", "contact_potential_eV": "The film's work function less the substrate's, on the bare faces that join."}, "search": ["the learned potential PET-MAD, with D3's dispersion, relaxed 32 placings of 2 pairs of endings, and has a work of separation of 2.17 J/m² for this one", "HfC ends, before relaxing and in one cell of its face, in HfC, HfC at 2.3 Å", "Zr₃Al₃C₅ ends, before relaxing and in one cell of its face, in Al, C at 0.7 Å, Zr at 2.3 Å"], "other_endings": ["in the same DFT with Zr₃Al₃C₅ ending in AlC, Al at 2.0 Å, C at 2.7 Å, which ranks 0.54 J/m² behind: contact potential +0.26 eV and work of separation 1.61 J/m², with a bare work function of 4.51 eV for Zr₃Al₃C₅ and C–C nearest across (its joined cell's furthest atom, of Al, moved 1.77 Å; less sure, for a rearranged joined cell and the start of a reaction or of mixing)"], "bonding": "shortest distance across 1.94 Å (Al–C, the film's atom first); contacts within 1.17 times their covalent radii and 0.7 Å of both atoms' shortest: Al–C 6.8 per nm² at 1.94–2.22 Å, Al–Hf 7.6 per nm² at 2.73–2.97 Å, C–Hf 1.7 per nm² at 2.77–2.89 Å", "structure": {"cell_A": [[3.275, 9.826, 0.0], [-9.826, 6.551, 0.0], [0.0, 0.0, 38.4]], "symbols": "Hf C Hf C Hf C Hf C Hf C Hf C Hf C Hf C Hf C Hf C Hf C Hf C Hf C Hf C Hf C Hf C Hf C Hf C Hf C Hf C Hf C Hf C Hf C Hf C Hf C Hf C Hf C Hf C Hf C Hf C Hf C Hf C Hf C Hf C Hf C Hf C Hf C Hf C Hf C Hf C Hf C Hf C Hf C Hf C Hf C Hf C Hf C Hf C Hf C Hf C Hf C Hf C Hf C Hf C Hf C Al C Al C Zr C Zr C Zr C Al Al C Al C Zr C Zr C Zr C Al Al C Al C Zr C Zr C Zr C Al Al C Al C Zr C Zr C Zr C Al Al C Al C Zr C Zr C Zr C Al Al C Al C Zr C Zr C Zr C Al Al C Al C Zr C Zr C Zr C Al Al C Al C Zr C Zr C Zr C Al Al C Al C Zr C Zr C Zr C Al Al C Al C Zr C Zr C Zr C Al Al C Al C Zr C Zr C Zr C Al Al C Al C Zr C Zr C Zr C Al", "substrate_atoms": 110, "positions_from_the_learned_potential_A": [[-6.55, 6.55, 7.53], [-4.91, 8.19, 7.45], [-4.91, 8.19, 9.79], [-6.55, 6.55, 9.73], [-6.55, 6.55, 12.06], [-4.91, 8.19, 12.06], [-4.89, 8.21, 14.32], [-6.54, 6.55, 14.39], [-6.48, 6.55, 16.55], [-4.83, 8.22, 16.78], [-6.55, 9.83, 7.53], [-4.91, 11.46, 7.45], [-4.91, 11.46, 9.79], [-6.55, 9.82, 9.73], [-6.55, 9.83, 12.06], [-4.91, 11.46, 12.06], [-4.93, 11.47, 14.34], [-6.56, 9.8, 14.38], [-6.58, 9.75, 16.55], [-4.98, 11.43, 16.77], [-6.55, 13.1, 7.53], [-4.91, 14.74, 7.45], [-4.91, 14.74, 9.79], [-6.55, 13.1, 9.73], [-6.55, 13.1, 12.06], [-4.91, 14.74, 12.06], [-4.91, 14.71, 14.34], [-6.56, 13.08, 14.39], [-6.57, 13.04, 16.6], [-4.92, 14.7, 16.75], [-3.28, 3.28, 7.53], [-1.64, 4.91, 7.45], [-1.64, 4.91, 9.79], [-3.28, 3.27, 9.73], [-3.28, 3.28, 12.06], [-1.64, 4.91, 12.06], [-1.64, 4.93, 14.33], [-3.28, 3.28, 14.41], [-3.31, 3.36, 16.56], [-1.66, 4.98, 16.78], [-3.28, 6.55, 7.53], [-1.64, 8.19, 7.45], [-1.64, 8.19, 9.79], [-3.28, 6.55, 9.73], [-3.28, 6.55, 12.06], [-1.64, 8.19, 12.06], [-1.61, 8.22, 14.32], [-3.26, 6.57, 14.38], [-3.23, 6.62, 16.52], [-1.57, 8.28, 16.75], [-3.28, 9.83, 7.53], [-1.64, 11.46, 7.45], [-1.64, 11.46, 9.79], [-3.28, 9.82, 9.73], [-3.28, 9.83, 12.06], [-1.64, 11.46, 12.06], [-1.65, 11.49, 14.34], [-3.27, 9.84, 14.39], [-3.27, 9.87, 16.56], [-1.7, 11.52, 16.81], [-3.28, 13.1, 7.53], [-4.91, 4.91, 7.45], [-4.91, 4.91, 9.79], [-3.28, 13.1, 9.73], [-3.28, 13.1, 12.06], [-4.91, 4.91, 12.06], [-4.92, 4.92, 14.32], [-3.28, 13.11, 14.4], [-3.29, 13.13, 16.59], [-4.91, 4.96, 16.75], [3.27, 9.83, 7.53], [-8.19, 8.19, 7.45], [-8.19, 8.19, 9.79], [3.27, 9.82, 9.73], [0.0, 0.0, 12.06], [-8.19, 8.19, 12.06], [-8.18, 8.16, 14.33], [-6.55, 16.36, 14.41], [-6.48, 16.32, 16.58], [-8.14, 8.12, 16.78], [-0.0, 3.28, 7.53], [1.64, 4.91, 7.45], [-8.19, 11.46, 9.79], [-0.0, 3.27, 9.73], [-0.0, 3.28, 12.06], [-8.19, 11.46, 12.06], [-8.19, 11.45, 14.33], [-0.02, 3.24, 14.42], [-0.07, 3.21, 16.58], [1.59, 4.84, 16.63], [-0.0, 6.55, 7.53], [1.64, 8.19, 7.45], [1.64, 8.19, 9.79], [-0.0, 6.55, 9.73], [-0.0, 6.55, 12.06], [1.64, 8.19, 12.06], [1.65, 8.17, 14.34], [-0.0, 6.55, 14.38], [-0.02, 6.54, 16.55], [1.65, 8.11, 16.81], [-0.0, 9.83, 7.53], [-1.64, 1.63, 7.45], [-1.64, 1.64, 9.79], [-0.0, 9.82, 9.73], [-0.0, 9.83, 12.06], [-1.64, 1.64, 12.06], [-1.64, 1.63, 14.32], [0.02, 9.84, 14.41], [0.03, 9.85, 16.56], [-1.66, 1.62, 16.99], [-5.52, 7.04, 30.95], [-6.93, 5.68, 30.77], [-6.94, 5.68, 28.8], [-5.49, 7.04, 27.93], [-7.28, 7.6, 26.5], [-6.94, 5.68, 25.25], [-5.48, 7.06, 23.83], [-7.28, 7.62, 22.43], [-6.93, 5.77, 21.14], [-5.63, 6.99, 19.58], [-7.54, 7.87, 18.85], [-7.7, 9.49, 30.95], [-9.11, 8.14, 30.77], [-9.12, 8.13, 28.8], [-7.67, 9.5, 27.93], [0.36, 3.5, 26.5], [-9.12, 8.14, 25.25], [-7.66, 9.51, 23.84], [0.38, 3.54, 22.44], [-9.25, 8.11, 21.25], [-7.27, 9.82, 19.41], [1.46, 4.62, 18.54], [-0.06, 5.4, 30.95], [-1.47, 4.04, 30.77], [-1.48, 4.04, 28.8], [-0.03, 5.41, 27.93], [-1.82, 5.96, 26.5], [-1.48, 4.04, 25.25], [-0.03, 5.41, 23.84], [-1.86, 5.94, 22.47], [-1.53, 3.92, 21.24], [0.18, 5.74, 19.48], [-1.74, 5.68, 18.87], [-2.24, 7.85, 30.95], [-3.66, 6.5, 30.77], [-3.67, 6.5, 28.8], [-2.21, 7.86, 27.93], [-4.01, 8.42, 26.5], [-3.66, 6.5, 25.25], [-2.22, 7.85, 23.86], [-4.06, 8.39, 22.46], [-3.65, 6.48, 21.17], [-2.34, 7.68, 19.72], [-4.2, 8.3, 18.87], [-3.34, 13.59, 30.95], [-4.75, 12.23, 30.77], [-4.76, 12.23, 28.8], [-3.31, 13.6, 27.93], [-5.1, 14.15, 26.5], [-4.76, 12.23, 25.25], [-3.31, 13.61, 23.85], [-5.11, 14.16, 22.43], [-4.7, 12.3, 21.2], [-3.25, 13.55, 19.48], [-5.05, 14.36, 18.79], [-8.8, 6.22, 30.95], [-6.93, 14.69, 30.77], [-6.94, 14.69, 28.8], [-8.76, 6.23, 27.93], [2.54, 10.05, 26.5], [-6.94, 14.69, 25.25], [-8.74, 6.23, 23.86], [2.54, 10.03, 22.54], [-6.94, 14.74, 21.23], [-8.88, 6.38, 19.59], [2.28, 10.23, 19.07], [-1.15, 2.12, 30.95], [0.71, 10.59, 30.77], [0.7, 10.59, 28.8], [-1.12, 2.13, 27.93], [-2.92, 2.69, 26.5], [0.7, 10.59, 25.25], [-1.12, 2.14, 23.91], [-2.97, 2.7, 22.54], [0.61, 10.54, 21.33], [-1.21, 2.07, 20.04], [-2.86, 2.43, 19.09], [-3.34, 4.58, 30.95], [-4.75, 3.23, 30.77], [-4.76, 3.22, 28.8], [-3.31, 4.59, 27.93], [-5.1, 5.14, 26.5], [-4.76, 3.22, 25.25], [-3.31, 4.6, 23.85], [-5.15, 5.14, 22.44], [-4.77, 3.21, 21.22], [-3.25, 4.43, 19.63], [-5.06, 5.04, 18.82], [-4.43, 10.31, 30.95], [-5.84, 8.96, 30.77], [-5.85, 8.95, 28.8], [-4.4, 10.32, 27.93], [-6.19, 10.87, 26.5], [-5.85, 8.96, 25.25], [-4.4, 10.33, 23.85], [-6.18, 10.9, 22.43], [-5.87, 8.99, 21.15], [-4.15, 10.29, 19.63], [-5.66, 11.16, 18.77], [-6.61, 12.77, 30.95], [-8.02, 11.41, 30.77], [-8.03, 11.41, 28.8], [-6.58, 12.78, 27.93], [1.45, 6.78, 26.5], [-8.03, 11.41, 25.25], [-6.57, 12.78, 23.85], [1.45, 6.78, 22.46], [-8.0, 11.47, 21.23], [-6.5, 12.95, 19.36], [1.55, 7.29, 18.81], [1.03, 8.67, 30.95], [-0.38, 7.32, 30.77], [-0.39, 7.32, 28.8], [1.06, 8.68, 27.93], [-0.73, 9.24, 26.5], [-0.39, 7.32, 25.25], [1.07, 8.66, 23.88], [-0.79, 9.18, 22.55], [-0.41, 7.3, 21.19], [0.96, 8.82, 19.83], [-1.0, 9.02, 19.0], [-1.15, 11.13, 30.95], [-2.56, 9.78, 30.77], [-2.57, 9.77, 28.8], [-1.12, 11.14, 27.93], [-2.92, 11.69, 26.5], [-2.57, 9.78, 25.25], [-1.14, 11.15, 23.89], [-2.95, 11.7, 22.48], [-2.61, 9.75, 21.25], [-1.07, 11.02, 19.86], [-2.67, 11.61, 18.9]], "relaxed_positions_A": [[-6.55, 6.55, 7.53], [-4.91, 8.19, 7.45], [-4.91, 8.19, 9.79], [-6.55, 6.55, 9.73], [-6.55, 6.55, 12.06], [-4.91, 8.19, 12.06], [-4.9, 8.21, 14.33], [-6.54, 6.55, 14.4], [-6.48, 6.55, 16.58], [-4.84, 8.22, 16.77], [-6.55, 9.83, 7.53], [-4.91, 11.46, 7.45], [-4.91, 11.46, 9.79], [-6.55, 9.82, 9.73], [-6.55, 9.83, 12.06], [-4.91, 11.46, 12.06], [-4.93, 11.47, 14.35], [-6.55, 9.81, 14.39], [-6.59, 9.77, 16.56], [-4.98, 11.44, 16.77], [-6.55, 13.1, 7.53], [-4.91, 14.74, 7.45], [-4.91, 14.74, 9.79], [-6.55, 13.1, 9.73], [-6.55, 13.1, 12.06], [-4.91, 14.74, 12.06], [-4.91, 14.72, 14.35], [-6.55, 13.09, 14.4], [-6.56, 13.05, 16.62], [-4.9, 14.71, 16.75], [-3.28, 3.28, 7.53], [-1.64, 4.91, 7.45], [-1.64, 4.91, 9.79], [-3.28, 3.27, 9.73], [-3.28, 3.28, 12.06], [-1.64, 4.91, 12.06], [-1.64, 4.93, 14.34], [-3.28, 3.29, 14.41], [-3.3, 3.36, 16.58], [-1.66, 4.97, 16.77], [-3.28, 6.55, 7.53], [-1.64, 8.19, 7.45], [-1.64, 8.19, 9.79], [-3.28, 6.55, 9.73], [-3.28, 6.55, 12.06], [-1.64, 8.19, 12.06], [-1.62, 8.22, 14.33], [-3.26, 6.57, 14.4], [-3.24, 6.62, 16.55], [-1.56, 8.28, 16.79], [-3.28, 9.83, 7.53], [-1.64, 11.46, 7.45], [-1.64, 11.46, 9.79], [-3.28, 9.82, 9.73], [-3.28, 9.83, 12.06], [-1.64, 11.46, 12.06], [-1.65, 11.48, 14.35], [-3.27, 9.85, 14.4], [-3.29, 9.88, 16.59], [-1.7, 11.54, 16.81], [-3.28, 13.1, 7.53], [-4.91, 4.91, 7.45], [-4.91, 4.91, 9.79], [-3.28, 13.1, 9.73], [-3.28, 13.1, 12.06], [-4.91, 4.91, 12.06], [-4.92, 4.92, 14.34], [-3.28, 13.11, 14.4], [-3.28, 13.14, 16.62], [-4.9, 4.97, 16.75], [3.27, 9.83, 7.53], [-8.19, 8.19, 7.45], [-8.19, 8.19, 9.79], [3.27, 9.82, 9.73], [0.0, 0.0, 12.06], [-8.19, 8.19, 12.06], [-8.18, 8.16, 14.34], [-6.55, 16.36, 14.41], [-6.47, 16.33, 16.6], [-8.15, 8.12, 16.77], [-0.0, 3.28, 7.53], [1.64, 4.91, 7.45], [-8.19, 11.46, 9.79], [-0.0, 3.27, 9.73], [0.0, 3.28, 12.06], [-8.19, 11.46, 12.06], [-8.19, 11.46, 14.34], [-0.02, 3.25, 14.42], [-0.06, 3.21, 16.57], [1.58, 4.83, 16.64], [-0.0, 6.55, 7.53], [1.64, 8.19, 7.45], [1.64, 8.19, 9.79], [-0.0, 6.55, 9.73], [0.0, 6.55, 12.06], [1.64, 8.19, 12.06], [1.65, 8.17, 14.35], [0.0, 6.55, 14.39], [-0.01, 6.54, 16.57], [1.66, 8.12, 16.8], [-0.0, 9.83, 7.53], [-1.64, 1.63, 7.45], [-1.64, 1.64, 9.79], [-0.0, 9.82, 9.73], [0.0, 9.83, 12.06], [-1.64, 1.64, 12.06], [-1.65, 1.63, 14.33], [0.01, 9.84, 14.42], [0.03, 9.86, 16.59], [-1.65, 1.62, 16.92], [-5.54, 7.02, 30.95], [-6.95, 5.67, 30.77], [-6.96, 5.67, 28.8], [-5.51, 7.03, 27.93], [-7.3, 7.59, 26.5], [-6.96, 5.67, 25.26], [-5.49, 7.04, 23.84], [-7.28, 7.61, 22.43], [-6.93, 5.76, 21.15], [-5.65, 6.98, 19.55], [-7.56, 7.86, 18.85], [-7.72, 9.48, 30.95], [-9.14, 8.13, 30.77], [-9.15, 8.12, 28.8], [-7.69, 9.49, 27.93], [0.34, 3.49, 26.5], [-9.14, 8.13, 25.26], [-7.67, 9.49, 23.85], [0.37, 3.53, 22.45], [-9.25, 8.11, 21.26], [-7.3, 9.8, 19.44], [1.42, 4.58, 18.56], [-0.08, 5.39, 30.95], [-1.49, 4.03, 30.77], [-1.5, 4.03, 28.8], [-0.05, 5.4, 27.93], [-1.85, 5.95, 26.5], [-1.5, 4.03, 25.26], [-0.04, 5.39, 23.86], [-1.87, 5.94, 22.47], [-1.53, 3.92, 21.24], [0.17, 5.72, 19.5], [-1.75, 5.66, 18.87], [-2.27, 7.84, 30.95], [-3.68, 6.49, 30.77], [-3.69, 6.49, 28.8], [-2.23, 7.85, 27.93], [-4.03, 8.41, 26.5], [-3.69, 6.49, 25.26], [-2.23, 7.84, 23.87], [-4.05, 8.39, 22.46], [-3.66, 6.48, 21.18], [-2.34, 7.67, 19.71], [-4.22, 8.29, 18.87], [-3.36, 13.58, 30.95], [-4.77, 12.22, 30.77], [-4.78, 12.22, 28.8], [-3.33, 13.58, 27.93], [-5.12, 14.14, 26.5], [-4.78, 12.22, 25.26], [-3.32, 13.6, 23.85], [-5.11, 14.15, 22.44], [-4.71, 12.3, 21.19], [-3.25, 13.53, 19.49], [-5.03, 14.38, 18.8], [-8.82, 6.21, 30.95], [-6.95, 14.68, 30.77], [-6.96, 14.67, 28.8], [-8.78, 6.21, 27.93], [2.52, 10.04, 26.5], [-6.96, 14.68, 25.26], [-8.76, 6.22, 23.86], [2.53, 10.02, 22.54], [-6.95, 14.72, 21.23], [-8.89, 6.37, 19.61], [2.3, 10.2, 19.09], [-1.17, 2.11, 30.95], [0.69, 10.58, 30.77], [0.68, 10.58, 28.8], [-1.14, 2.12, 27.93], [-2.94, 2.67, 26.5], [0.68, 10.58, 25.26], [-1.14, 2.11, 23.91], [-2.97, 2.69, 22.54], [0.62, 10.54, 21.35], [-1.2, 2.06, 20.04], [-2.86, 2.42, 19.11], [-3.36, 4.57, 30.95], [-4.77, 3.21, 30.77], [-4.78, 3.21, 28.8], [-3.33, 4.58, 27.93], [-5.12, 5.13, 26.5], [-4.78, 3.21, 25.26], [-3.32, 4.58, 23.86], [-5.15, 5.13, 22.44], [-4.78, 3.21, 21.23], [-3.26, 4.4, 19.62], [-5.05, 5.04, 18.82], [-4.45, 10.3, 30.95], [-5.86, 8.95, 30.77], [-5.87, 8.94, 28.8], [-4.42, 10.31, 27.93], [-6.21, 10.86, 26.5], [-5.87, 8.95, 25.26], [-4.41, 10.32, 23.85], [-6.2, 10.89, 22.43], [-5.87, 8.99, 21.17], [-4.15, 10.28, 19.61], [-5.69, 11.15, 18.79], [-6.63, 12.76, 30.95], [-8.04, 11.4, 30.77], [-8.05, 11.4, 28.8], [-6.6, 12.77, 27.93], [1.43, 6.77, 26.5], [-8.05, 11.4, 25.26], [-6.58, 12.77, 23.86], [1.44, 6.77, 22.47], [-8.02, 11.45, 21.24], [-6.49, 12.95, 19.39], [1.55, 7.26, 18.85], [1.01, 8.66, 30.95], [-0.4, 7.31, 30.77], [-0.41, 7.3, 28.8], [1.04, 8.67, 27.93], [-0.75, 9.22, 26.5], [-0.41, 7.31, 25.26], [1.05, 8.66, 23.89], [-0.79, 9.18, 22.55], [-0.42, 7.29, 21.21], [0.97, 8.81, 19.82], [-0.98, 9.01, 19.01], [-1.17, 11.12, 30.95], [-2.59, 9.76, 30.77], [-2.6, 9.76, 28.8], [-1.14, 11.13, 27.93], [-2.94, 11.68, 26.5], [-2.59, 9.76, 25.26], [-1.15, 11.13, 23.89], [-2.96, 11.69, 22.48], [-2.61, 9.74, 21.25], [-1.06, 11.01, 19.84], [-2.67, 11.6, 18.92]], "largest_force_eV_per_A": 0.012}, "notes_on_the_results": {"warnings": ["Zr₃Al₃C₅ has few states at its Fermi level, which its faces, strain or doping can therefore move, and it's calculated without spin–orbit coupling.", "The joined cell has rearranged, moving an atom of Al in Zr₃Al₃C₅ by 1.6 Å, and another search could end elsewhere."]}, "run_times": ["structure search with the learned potential PET-MAD and D3 (242 atoms): 382 s on 16 vCPUs (AMD EPYC).", "r²SCAN+rVV10 relaxation of a slab in our DFT code, 5 runs (110 to 242 atoms): 67 to 3,571 s each on 16 vCPUs (AMD EPYC, Intel Xeon).", "r²SCAN+rVV10 single point of a slab in our DFT code, 2 runs (242 atoms): 497 to 598 s each on 60 vCPUs (AMD EPYC).", "r²SCAN+rVV10 single point of a slab in our DFT code, 3 runs (110 to 132 atoms): 99 to 253 s each on 16 vCPUs (Intel Xeon)."]}